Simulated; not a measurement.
{"formula": "Sr4Nb2O9", "space_group": "P6_3/m", "property": "point defect", "of": {"defect": "Cl on O's site", "site": ["O", "12i", 0.0826, 0.3501, 0.6032]}, "method": {"name": "r²SCAN supercell at one k-point, searched from several starting structures in PBEsol, relaxed in VASP, given its energies by single points in our DFT code, corrected for its size, and set against HSE06's band edges", "program": "VASP 6.6.1 for the supercells' structures, with our DFT code for their energies, our DFT code for the band edges and the permittivity, and pydefect 0.10.1 for the correction", "known_error": "Twenty donors' levels were 0.15 eV from measured ones on average, but the seven deeper than 0.1 eV were 0.4 off and the worst 1.4; formation energies were 0.5 eV off for Schottky and Frenkel pairs, nearly all in halides, and a like calculation of neutral oxygen vacancies was 0.8 eV off. All those tests but the oxygen vacancies' had VASP's energies for the supercells, and not our DFT code's. The cells weren't relaxed again in our DFT code, which would usually change the energies only slightly. A capture's relaxation and emission peak are more sensitive to that."}, "notes": ["Charges from +1 to −1 were calculated, in a supercell of 90 atoms whose images lie 10.2 Å apart. There, at one mean-value k-point, away from Γ, VASP relaxed ten defect structures with PBEsol, and then, with r²SCAN, the best at each charge that the defect held. A relaxation stops, often at its first step in the second functional, once it is predicted to gain under 4 meV more in the first or 8 meV in the second, and that gain is counted. One that runs out of steps may have up to 50 meV left. The size correction (after Kumagai and Oba) uses a static permittivity of 16.5 to 19.6 by axis. Of three sites it is on the one that is lowest at a charge of +1, by 0.02 and 0.67 eV in PBEsol. Its other charges were started only there, and on another site its levels may differ. Of the nine sites that O has, only three were calculated.", "The remaining notes are on the crystal's structure and ground state.", "In a wide-gap oxide of Ti, V, Nb, Ta, Mo or W, the gap in r²SCAN is typically 0 to 15% below the measured edge of absorption, by our tests."], "caution": "Some of these results are doubtful; see the notes after them.", "values": {"host_band_gap_eV": 5.42, "stable_charges": [1, 0, -1], "transition_levels": [{"charges": "+1/0", "above_valence_band_eV": 4.07, "below_conduction_band_eV": 1.35}, {"charges": "0/-1", "above_valence_band_eV": 4.44, "below_conduction_band_eV": 0.97}], "formation_energy_with_fermi_level_at_valence_band_top_eV": {"+1": -2.49, "0": 1.58, "-1": 6.02}, "formation_energy_with_fermi_level_in_mid_gap_eV": 0.22, "growth_for_these_energies": {"favours_the_defect": "most", "chemical_potentials_from_elements_at_0_K_eV": {"Cl": -3.72, "O": -4.73}, "in_equilibrium_with": ["solid Sr₆Nb₂O₁₁ from Alexandria", "solid Sr₄OCl₆ from the Materials Project", "solid SrNb₂O₄ from the Materials Project"]}, "unpaired_electrons": {"+1": 0, "0": 1, "-1": 0}, "capture_of_a_carrier": {"charge_before": 0, "captures": "hole", "zero_phonon_line_eV": 4.07, "relaxation_energy_eV": 1.19, "mean_phonon_energy_meV": 61, "huang_rhys_factor": null, "classical_barrier_to_nonradiative_capture_eV": 1.74, "emission_peak_if_radiative_eV": 2.88, "emission_width_at_300_K_eV": 0.7}}, "structure": {"cell": {"a": 5.883, "c": 15.692}, "sites": [["Sr", "2a", 0, 0, 0.25], ["Sr", "2b", 0, 0, 0], ["Sr", "4f", "1/3", "2/3", 0.1389], ["Nb", "4f", "1/3", "2/3", 0.6542], ["O", "6h", 0.448, 0.0374, 0.25], ["O", "12i", 0.0826, 0.3501, 0.6032]], "relaxed_in": "r²SCAN", "starting_structure": "a calculated one from the Materials Project"}, "ground_state": {"method": "r²SCAN", "program": "our DFT code", "energy_above_hull_meV_per_atom": 0, "magnetic_order": "none"}, "notes_on_the_results": {"notes": ["Aligned by the mean electrostatic potential, HSE06's valence-band top lies 0.75 eV below r²SCAN's, and its conduction-band bottom 0.36 eV above r²SCAN's, whose gap is 4.30 eV with the supercell's settings. Unless it is said below, a deep level stays put while those edges move, so its depth changes by that edge's shift.", "The formation energies and levels are from single points in our DFT code with r²SCAN, at the same k-point, on the structures that VASP relaxed: the perfect cell's and the defect's at charges of +1, 0 and −1. The elements' energies are our DFT code's too, as the chemical potentials are. The structures, the spins, the orbitals that decide which states count and the relaxation that follows a capture are VASP's. So are r²SCAN's own gap and band edges above, and the energy by which the perfect crystal traps a carrier, which therefore compares only roughly with the energies here.", "At a charge of +1, it has 1 Nb at 2.61 Å, 4 Sr at 2.81 to 3.42 Å and 3 O at 2.95 to 3.18 Å, where O had 1 Nb at 1.88 Å, 2 Sr at 2.47 Å and 2 O at 2.95 Å, and lies 1.2 Å off the site. At a charge of 0, with one unpaired electron and 59% of the atoms' spin on one Nb, it has 1 Nb at 2.59 Å, 4 Sr at 2.81 to 3.45 Å and 3 O at 2.98 to 3.14 Å, where O had 1 Nb at 1.88 Å, 2 Sr at 2.47 Å and 2 O at 2.95 Å, and lies 1.2 Å off the site. At a charge of −1, it has 1 Nb at 2.61 Å, 4 Sr at 2.80 to 3.46 Å and 3 O at 2.97 to 3.16 Å, where O had 1 Nb at 1.88 Å, 2 Sr at 2.47 Å and 2 O at 2.95 Å, and lies 1.2 Å off the site.", "At a charge of 0 the defect can capture a hole from the valence-band top, which frees 4.07 eV. The atoms then move, by 6.8 amu^½ Å in mass-weighted distance, and give 1.19 eV to phonons, so the emission peaks at 2.88 eV. Of that relaxation, 0.28 eV is the correction for the cell's size, mostly for the ions' polarisation beyond it. The motion and its forces are only those within the cell. By the forces that set off that motion, the phonons' mean energy is 61 meV, and so the Huang–Rhys factor is 20. That makes the band 0.63 eV wide at half its height in the cold, and 0.70 eV at 300 K. The two states' parabolas cross 1.7 eV up, which is the classical barrier to capture without light. Any error in HSE06's gap passes into these energies. Stiff modes rule the phonons' mean energy, and far softer ones the atoms' motion, so that Huang–Rhys factor can't be trusted. The hole is taken from its band's edge, though by this method it first traps itself in this crystal, by 0.88 eV, which would lower the zero-phonon line by as much. In our tests in GaN, this method's emission peaks were 0.15 to 0.9 eV too low.", "Cl₂ and O₂ are taken as no richer than at 1000 K and 1 bar, and all else is at 0 K. With the Fermi level less than 2.49 eV above the valence-band top its energy is below zero, so it would form until it had pushed the Fermi level back.", "By this method, the last electron at a charge of −1 is bound hardly more deeply, if at all, than one that traps itself in the perfect crystal, which gains 0.85 eV with its self-interaction avoided. So it may belong or pass to the host, and that charge may not be stable. Only the nearest neighbours are listed, so longer bonds may be left out. In such a compound of Nb, HSE06's gap may be too wide as well as too narrow, and the levels' depths err with it. The edges' error also passes into the formation energies of charged states, and of those with a shallow or localised carrier.", "The remaining notes are on the crystal's structure and ground state.", "The crystal's relaxation began in space group P-1 with 30 atoms in the primitive cell, and ended within 0.03 Å of the higher symmetry of space group P6_3/m."]}, "run_times": {"this_property": ["Our DFT code, r²SCAN single point, 2 runs (30 atoms): 16 s (24 k-points) and 48 s (112 k-points) on 16 vCPUs (Intel Xeon).", "Our DFT code, r²SCAN single point, 4 runs (90 atoms, 1 k-point): from 73 s (charged cell) to 4.3 min (spin-polarised) on 4 vCPUs (Intel Xeon), summing to 10 min.", "Our DFT code, HSE06 single point with band energies (30 atoms, 16 k-points, bands at 1 k-point): 4.0 min on 16 vCPUs (Intel Xeon).", "Our DFT code, r²SCAN single point with band energies (30 atoms, 50 k-points, bands at 4 k-points): 13 s on 16 vCPUs (Intel Xeon).", "Our DFT code, r²SCAN DFPT Γ-point phonons, permittivity and Born charges with their ground state (30 atoms, 24 k-points, 32-point k-mesh for the field's response in a reduced basis): 37 min on 16 vCPUs (Intel Xeon).", "pydefect, finite-size charge corrections, 11 runs: 2 to 3 s each on 4 vCPUs (AMD EPYC), summing to 23 s.", "Its runs, timed or not, include those on the perfect crystal, and any on an element, but not those behind its hull of competing phases."]}}